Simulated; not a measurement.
{"formula": "Na3Li3HgCl8", "space_group": "R-3m", "property": "Bader charges", "method": {"name": "r²SCAN, with Bader's analysis of the density", "program": "our DFT code", "known_error": "In our tests on over 100 crystals, our DFT code's and VASP's mean charges of an element differed by 0.01 e in the median, and by about 0.3 e at most, in perchlorates, where our DFT code's match a calculation with all the electrons."}, "notes": ["Sites are numbered by element in the order of the structure's list, and are given only where an element's atoms differ by 0.05 e or more.", "A Bader charge is not an oxidation state: in a salt it's usually smaller, and in an alloy it also counts how the atoms share the space.", "Our own script averages the atoms' charges, and gives any maximum of the density on a bond between two like atoms of a non-metal or metalloid to those atoms.", "The values leave out spin–orbit coupling.", "The remaining notes are on the crystal's structure and ground state.", "The gap of a halide in r²SCAN is typically 25 to 35% too narrow, by our tests."], "values": {"mean_charges_e": {"Na": 0.88, "Li": 0.92, "Hg": 0.92, "Cl": -0.79}, "charges_of_unlike_sites_e": {"Cl1": -0.9, "Cl2": -0.75}, "mean_basin_volumes_Å3": {"Na": 9.0, "Li": 3.9, "Hg": 19.3, "Cl": 32.1}}, "structure": {"cell": {"a": 7.577, "c": 19.049}, "sites": [["Na", "9d", 0.5, 0, 0.5], ["Li", "9e", 0.5, 0, 0], ["Hg", "3a", 0, 0, 0], ["Cl", "6c", 0, 0, 0.2564], ["Cl", "18h", 0.1631, 0.8369, 0.5892]], "relaxed_in": "r²SCAN", "starting_structure": "a calculated one from the Alexandria database"}, "ground_state": {"method": "r²SCAN", "program": "our DFT code", "energy_above_hull_meV_per_atom": 19, "magnetic_order": "none"}, "run_times": {"this_property": ["Our DFT code, r²SCAN single point with Bader charges (15 atoms, 5×5×5 k-mesh): 18 s on 4 vCPUs (Intel Xeon)."]}}